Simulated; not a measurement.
{"formula": "Ti2IrAl", "space_group": "F-43m", "property": "optical response and colour of a metal", "method": {"name": "r²SCAN", "program": "dft", "known_error": "In our tests on 21 metals, its reflectance near 633 nm missed the measured one by 4 percentage points in the median, but by 19 to 28 in copper, TiN and AuAl₂, and in an earlier test by 38 in VN."}, "notes": ["The spectrum is that of independent particles, without local fields or spin–orbit coupling. The free electrons' damping isn't calculated, but taken as 0.1 eV. The transitions between bands are smeared by 0.1 eV, and their lifetimes, which would smooth peaks and dips, are left out.", "A reflectance is a flat surface's at normal incidence, and the colour is that of its mirror reflection in daylight. They and ε are means over polarisations. The film is free-standing and has that mean ε, and the sunlight is AM1.5G. The sphere is far smaller than the wavelength, and a value for a range is a mean over photon energy.", "These are the figures of the magnetic order that is given, and can change much with that order. The plasma energy and colour can be far off if the moments are false.", "The lowest plasmon is taken as the first energy at which ε₁ rises through zero with an ε₂ under 2, or under 5 if that zero is sharp. The strongest peak of energy loss can lie far higher. Over 8 eV ε₁ often grazes zero, so the plasmon can be many eV wide, and another zero could have counted. Its energy hasn't been tested against measurement.", "The remaining notes are on the crystal's structure and ground state.", "r²SCAN can give a metal moments that are too large, or that the real one lacks, and can choose the wrong order."], "values": {"unscreened_plasma_energy_of_free_electrons_eV": 2.72, "lowest_plasmon_eV": 18.84, "interband_onset_eV": null, "reflectance_percent": {"450 nm": 51, "550 nm": 60, "633 nm": 56, "650 nm": 56}, "permittivity_at_633_nm": {"ε1": 24, "ε2": 31}, "interband_ε2": {"0.5 eV": 27, "0.75 eV": 6.4, "1 eV": 1.1, "1.25 eV": 4.1, "1.5 eV": 14, "2 eV": 33, "3 eV": 19, "5 eV": 12}, "colour_CIELAB": {"L*": 81, "a*": -3, "b*": 6, "C*": 7}, "sunlight_absorbed_by_an_opaque_piece_percent": 50, "daylight_through_a_10_nm_film_percent": 13, "absorption_of_a_small_sphere_in_water_um2_per_um3": {"400 to 700 nm": 9.4, "700 to 1350 nm": 1.3}, "mean_interband_ε2_from_800_to_2500_nm": 8.0}, "structure": {"cell": {"a": 6.223}, "sites": [["Ti", "4a", 0, 0, 0], ["Ti", "4c", 0.25, 0.25, 0.25], ["Ir", "4b", 0.5, 0.5, 0.5], ["Al", "4d", 0.75, 0.75, 0.75]], "relaxed_in": "r²SCAN", "starting_structure": "a calculated one from the Open Quantum Materials Database"}, "ground_state": {"method": "r²SCAN", "program": "dft", "energy_above_hull_meV_per_atom": 62, "magnetic_order": "ferromagnetic"}, "notes_on_the_results": {"notes": ["The mean ε₁ first rises through zero at 0.75 eV, but with an ε₂ of 8.2 that is too damped to count as a plasmon. The lowest zero that is sharp, or has little loss, is the plasmon at 18.84 eV.", "Up to 8 eV, the mean ε₂ of the transitions between bands has local peaks of 37 at 2.2 eV and 20 at 4.0 eV. It is already over 1 at 0.3 eV, the lowest energy that is looked at, so no onset is given. A clear window, in which it stays under 1 just above the plasmon, is looked for only where the plasmon lies under 5 eV.", "Between 0.5 and 5 eV, a small sphere of it in water absorbs with its most prominent peak at 0.75 eV, where its cross-section for each volume is 8.3 μm² per μm³ and ε is −0.01 + 8.2i. By 5 eV that cross-section has risen further, to 46. The sphere's plasmon needs ε₁ near −3.5 and a small ε₂."]}, "run_times": {"this_property": ["r²SCAN single point with independent-particle optics (4 atoms, 15×15×15 k-mesh, 35 empty bands, spin-polarised): 3.5 min on 4 vCPUs (AMD EPYC)."]}}